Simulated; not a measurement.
{"formula": "Tm4RhIn", "space_group": "F-43m", "property": "phonon spectrum", "method": {"name": "harmonic phonons by finite displacements in r²SCAN", "program": "Our DFT code for the forces and phonopy 4.13 for the interpolation, with our own scripts for the force constants and sums", "known_error": "In our tests on crystals that r²SCAN makes metals without moments, the entropy at 298 K was typically 2% from the measured one and at worst 13% too low (13 crystals), the highest optical frequency at Γ, without any longitudinal shift, typically 4% and at worst 14% (14), and the zone's boundary wasn't tested."}, "notes": ["The force constants are from frozen waves at 3 distinct wavevectors, on a superlattice that is at least 18 Å across.", "The electrons are smeared by 0.15 eV, which weakens any anomaly that comes from the Fermi surface.", "The sums over the modes are given whether or not the crystal survives to each temperature, and leave out anharmonicity, thermal expansion and the electrons' part.", "The sums also lack the part of the 4f electrons that are held in the core.", "The k-points can move a metal's low modes far: in our tests a denser mesh raised one by half in one metal, and made a large imaginary one real in another.", "An instability that the Fermi surface causes between the calculated wavevectors could be missed, as could a weak one to a uniform strain.", "The Debye temperature is that of a Debye spectrum with the same mean frequency, and can lie far from the usual one, which rests on the sound waves.", "The dispersion's lines are in the reciprocal axes of the conventional cell, and run from Γ up to the wave that doubles the primitive cell. A point with * is interpolated, which is least sure for the lowest branches, and can make a real mode imaginary.", "Our tests of these vibrations against measurement had no crystal with a partly filled 4f shell in the core.", "The remaining notes are on the crystal's structure and ground state.", "Tm is calculated as trivalent, with its 4f electrons held in the core, so their moment and levels are left out. Its PAW file is pslibrary's, regenerated with an added f projector that was set by agreement with VASP."], "values": {"has_imaginary_modes": false, "highest_frequency_cm-1": 156, "optical_frequencies_at_gamma_cm-1": [40, 40, 53, 53, 53, 61, 61, 61, 69, 69, 69, 71, 71, 78, 78, 78, 79, 79, 79, 81, 81, 81, 83, 86, 86, 86, 89, 89, 89, 95, 95, 95, 102, 102, 102, 102, 103, 103, 103, 104, 104, 110, 110, 110, 110, 110, 110, 117, 117, 117, 118, 118, 126, 126, 126, 128, 128, 128, 131, 131, 131, 134, 134, 134, 146, 149, 149, 149, 150], "frequencies_at_zone_boundary_cm-1": {"L": [35, 35, 42, 42, 52, 52, 52, 60, 60, 60, 64, 64, 66, 68, 68, 68, 71, 71, 71, 77, 80, 80, 85, 85, 86, 86, 86, 87, 88, 88, 92, 92, 92, 94, 94, 95, 98, 98, 98, 100, 100, 100, 108, 108, 111, 111, 111, 111, 113, 113, 115, 115, 115, 118, 118, 123, 123, 124, 126, 130, 130, 130, 133, 133, 136, 136, 138, 147, 149, 149, 152, 155], "X": [38, 38, 43, 44, 44, 55, 55, 59, 60, 61, 67, 67, 68, 68, 70, 71, 71, 73, 74, 74, 76, 76, 78, 84, 84, 84, 85, 90, 91, 91, 92, 95, 95, 96, 96, 96, 97, 97, 97, 99, 99, 104, 104, 105, 106, 109, 109, 109, 111, 112, 115, 115, 115, 117, 120, 121, 123, 123, 125, 130, 130, 130, 136, 136, 137, 139, 139, 146, 149, 149, 152, 156]}, "dispersion_cm-1": {"(ζ, 0, 0)": {"ζ = 0": [0, 0, 0, 40, 40, 53, 53, 53, 61, 61, 61, 69, 69, 69, 71, 71, 78, 78, 78, 79, 79, 79, 81, 81, 81, 83, 86, 86, 86, 89, 89, 89, 95, 95, 95, 102, 102, 102, 102, 103, 103, 103, 104, 104, 110, 110, 110, 111, 111, 111, 117, 117, 117, 118, 118, 126, 126, 126, 128, 128, 128, 131, 131, 131, 134, 134, 134, 146, 149, 149, 149, 150], "ζ = 1/2*": [23, 23, 40, 42, 50, 50, 51, 59, 59, 62, 64, 65, 66, 66, 66, 72, 72, 73, 76, 78, 78, 78, 81, 83, 84, 84, 89, 89, 89, 90, 91, 91, 94, 96, 96, 96, 99, 100, 100, 100, 100, 104, 104, 106, 108, 110, 110, 110, 111, 113, 115, 116, 116, 119, 120, 123, 124, 124, 125, 129, 129, 130, 133, 133, 135, 137, 137, 147, 149, 149, 150, 154], "ζ = 1": [38, 38, 43, 44, 44, 55, 55, 59, 60, 61, 67, 67, 68, 68, 70, 71, 71, 73, 74, 74, 76, 76, 78, 84, 84, 84, 85, 90, 91, 91, 92, 95, 95, 96, 96, 96, 97, 97, 97, 99, 99, 104, 104, 105, 106, 109, 109, 109, 111, 112, 115, 115, 115, 117, 120, 121, 123, 123, 125, 130, 130, 130, 136, 136, 137, 139, 139, 146, 149, 149, 152, 156]}, "(ζ, ζ, 0)": {"ζ = 0": [0, 0, 0, 40, 40, 53, 53, 53, 61, 61, 61, 69, 69, 69, 71, 71, 78, 78, 78, 79, 79, 79, 81, 81, 81, 83, 86, 86, 86, 89, 89, 89, 95, 95, 95, 102, 102, 102, 102, 103, 103, 103, 104, 104, 110, 110, 110, 111, 111, 111, 117, 117, 117, 118, 118, 126, 126, 126, 128, 128, 128, 131, 131, 131, 134, 134, 134, 146, 149, 149, 149, 150], "ζ = 1/2*": [32, 32, 45, 46, 49, 52, 55, 57, 60, 60, 60, 61, 64, 66, 68, 70, 73, 74, 75, 79, 81, 81, 83, 84, 85, 85, 86, 87, 88, 90, 91, 92, 93, 93, 95, 96, 96, 98, 99, 99, 101, 101, 104, 108, 109, 110, 111, 111, 112, 112, 114, 115, 115, 119, 119, 122, 123, 124, 125, 129, 130, 133, 133, 134, 135, 135, 138, 147, 149, 149, 152, 155], "ζ = 1": [38, 38, 43, 44, 44, 55, 55, 59, 60, 61, 67, 67, 68, 68, 70, 71, 71, 73, 74, 74, 76, 76, 78, 84, 84, 84, 85, 90, 91, 91, 92, 95, 95, 96, 96, 96, 97, 97, 97, 99, 99, 104, 104, 105, 106, 109, 109, 109, 111, 112, 115, 115, 115, 117, 120, 121, 123, 123, 125, 130, 130, 130, 136, 136, 137, 139, 139, 146, 149, 149, 152, 156]}, "(ζ, ζ, ζ)": {"ζ = 0": [0, 0, 0, 40, 40, 53, 53, 53, 61, 61, 61, 69, 69, 69, 71, 71, 78, 78, 78, 79, 79, 79, 81, 81, 81, 83, 86, 86, 86, 89, 89, 89, 95, 95, 95, 102, 102, 102, 102, 103, 103, 103, 104, 104, 110, 110, 110, 111, 111, 111, 117, 117, 117, 118, 118, 126, 126, 126, 128, 128, 128, 131, 131, 131, 134, 134, 134, 146, 149, 149, 149, 150], "ζ = 1/4*": [20, 20, 36, 44, 44, 52, 55, 55, 58, 58, 64, 65, 65, 68, 71, 71, 73, 73, 74, 80, 80, 82, 83, 83, 83, 84, 86, 87, 87, 90, 90, 91, 94, 95, 95, 97, 99, 99, 100, 101, 102, 102, 106, 106, 110, 110, 111, 112, 112, 113, 114, 116, 116, 119, 119, 124, 124, 125, 126, 129, 129, 131, 132, 132, 135, 135, 136, 147, 149, 149, 150, 153], "ζ = 1/2": [35, 35, 42, 42, 52, 52, 52, 60, 60, 60, 64, 64, 66, 68, 68, 68, 71, 71, 71, 77, 80, 80, 85, 85, 86, 86, 86, 87, 88, 88, 92, 92, 92, 94, 94, 95, 98, 98, 98, 100, 100, 100, 108, 108, 111, 111, 111, 111, 113, 113, 115, 115, 115, 118, 118, 123, 123, 124, 126, 130, 130, 130, 133, 133, 136, 136, 138, 147, 149, 149, 152, 155]}}, "density_of_states": {"bin_width_cm-1": 10, "percent_of_modes": [0, 0, 1, 2, 4, 6, 9, 8, 12, 14, 8, 13, 8, 9, 4, 3]}, "mean_frequency_cm-1": 97, "mean_frequency_by_element_cm-1": {"Tm": 91, "Rh": 113, "In": 104}, "debye_temperature_of_the_mean_frequency_K": 185, "widest_gap_cm-1": 7, "branch_groups": [{"branches": 67, "range_cm-1": [0, 139], "kinetic_energy_percent": {"Tm": 70, "In": 17, "Rh": 14}}, {"branches": 5, "range_cm-1": [146, 156], "kinetic_energy_percent": {"Rh": 57, "Tm": 26, "In": 17}}], "zero_point_energy_meV_per_atom": 18.0, "vibrational_free_energy_meV_per_atom": {"50 K": 17, "100 K": 9, "200 K": -21, "298 K": -63, "600 K": -236, "1000 K": -525}, "vibrational_entropy_J_per_K_mol_atoms": {"50 K": 7.9, "100 K": 20.3, "200 K": 36.0, "298 K": 45.7, "600 K": 63.0, "1000 K": 75.7}, "isochoric_heat_capacity_J_per_K_mol_atoms": {"50 K": 13.8, "100 K": 21.1, "200 K": 23.9, "298 K": 24.5, "600 K": 24.8, "1000 K": 24.9}, "isochoric_specific_heat_at_298_K_J_per_g_K": 0.164, "mean_on_site_force_constant_N_per_m": {"Tm": 90, "Rh": 84, "In": 78}, "rms_displacement_along_one_axis_at_298_K_Å": {"Tm": 0.092, "Rh": 0.096, "In": 0.091}, "rms_displacement_along_one_axis_at_0_K_Å": {"Tm": 0.036, "Rh": 0.041, "In": 0.039}}, "structure": {"cell": {"a": 13.387}, "sites": [["Tm", "16e", 0.0992, 0.0992, 0.0992], ["Tm", "24f", 0.3114, 0, 0], ["Tm", "24g", 0.5606, 0.25, 0.25], ["Rh", "16e", 0.8922, 0.8922, 0.8922], ["In", "16e", 0.3332, 0.3332, 0.3332]], "relaxed_in": "r²SCAN", "starting_structure": "a calculated one from the Materials Project"}, "ground_state": {"method": "r²SCAN", "program": "our DFT code", "energy_above_hull_meV_per_atom": 0, "magnetic_order_without_4f_moments": "none"}, "notes_on_the_results": {"notes": ["The zone's boundary is listed only where a wave doubles the cell. The softest mode there has 82% of its kinetic energy on Tm and 13% on In, and moves the atoms mostly across the wavevector. Tm moves furthest."]}, "run_times": {"this_property": ["Our DFT code, r²SCAN single point, 39 runs: from 47 s (24 atoms, 6×6×6 k-mesh) to 18 min (48 atoms, 108 k-points) on 16 vCPUs, summing to 6.1 h.", "phonopy, phonon spectrum and thermal properties from given force constants (24 atoms): 2 s on 4 vCPUs (Intel Xeon).", "phonopy, phonon density of states from given force constants (24 atoms): 1 s on 4 vCPUs (Intel Xeon).", "phonopy, phonon dispersion from given force constants (24 atoms): 1 s on 4 vCPUs (Intel Xeon).", "Together these used 98 vCPU-hours."]}}